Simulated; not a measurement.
{"formula": "MgNi9Ge2", "space_group": "P4/mmm", "property": "magnetocrystalline anisotropy and orbital moments", "method": {"name": "r²SCAN with spin–orbit coupling, in the projected form, by second variation, summed by tetrahedra, without the spins' canting", "program": "dft", "known_error": "On 20 ferromagnetic metals in our tests, given their measured structures and orders, it had the measured easy direction for 16 and the anisotropy constant within a factor of two for 10, but another order can reverse its sign. r²SCAN has no unique form for spins that can tilt. On 60 random magnets with small cells, in the DFT code but with smearing, older PAW data and coarser k-meshes, the spin–orbit part in its multicollinear form, which we trust less, differed from the projected form's by a median of 21%, and had the other sign for 6."}, "notes": ["These values belong to the calculated collinear order, which may well not be the real one, and another order would have others.", "The anisotropy is for 0 K, and includes the dipolar energy. We haven't tested the orbital moments against measurements.", "An element's sites are numbered as they come in the structure.", "The remaining notes are on the crystal's structure and ground state.", "r²SCAN can give a metal moments that are too large, or that the real one lacks, and can choose the wrong order."], "caution": "Some of these results are doubtful; see the notes after them.", "structure": {"cell": {"a": 3.56, "c": 10.66}, "sites": [["Mg", "1a", 0, 0, 0], ["Ni", "1c", 0.5, 0.5, 0], ["Ni", "2e", 0, 0.5, 0.5], ["Ni", "2h", 0.5, 0.5, 0.3376], ["Ni", "4i", 0, 0.5, 0.1732], ["Ge", "2g", 0, 0, 0.3334]], "relaxed_in": "r²SCAN", "starting_structure": "a calculated one from the Alexandria database"}, "values": {"anisotropy_constant_MJ_per_m3": 0.054, "anisotropy_energy_meV_per_magnetic_atom": 0.0092, "easy_axis": "c", "direction_is_clear_of_the_k_point_error": false, "spin_magnetisation_T": 0.2, "orbital_moments_μB": {"spins along c": {"Ni1": 0.027, "Ni2": 0.013, "Ni3": 0.008, "Ni4": 0.023}, "spins along a": {"Ni1": 0.036, "Ni2": 0.009, "Ni3": 0.014, "Ni4": 0.021}}}, "ground_state": {"method": "r²SCAN", "program": "dft", "energy_above_hull_meV_per_atom": 39, "magnetic_order": "ferromagnetic", "kind_of_order_is_decided_in_this_method": false}, "notes_on_the_results": {"notes": ["Spin–orbit coupling is added to the collinear state by second variation. In r²SCAN the spin moments within atomic spheres are Ni1 0.52, Ni2 0.18, Ni3 0.22, Ni4 0.36 μB.", "The easy axis comes out as c. Spins at right angles to it, along a, cost 0.0092 meV per magnetic atom more, so K = 0.054 MJ/m³, to within about 0.046 from the k-points and how they are summed. K is too near its error, so which direction is easier isn't settled.", "In meV per magnetic atom, the energy along a less that along c is made of +0.0036 from spin–orbit coupling in second variation with smearing, +0.0057 from removing the smearing and −0.0001 from the dipolar fields between the atoms (without a sample's shape). Half the change in each element's spin–orbit energy is Mg +0.0000, Ni +0.0025, Ge +0.0012. That splits what two elements cause together equally between them, and would add up to the first part if second order were exact. The shares leave out what removing the smearing adds, so they are at best a rough guide to which element causes the anisotropy.", "Orbital moments are means over a site's atoms, projected on orthogonalised (Löwdin) atomic orbitals, in second variation, and positive where parallel to the atom's spin.", "The anisotropy field 2|K|/M would be 0.69 T and the hardness 1.33, but no field, magnetic hardness or energy product is given as a value, since K's sign isn't settled.", "The dipolar part is summed over the spin density of the run without spin–orbit coupling. It leaves out each atom's field on itself, taking an atom to be all the points that lie nearest to it.", "In its projected form, r²SCAN sees the spin density only along the direction that is being tested, so a tilt of the spins away from that direction has no exchange field. Symmetry lets the spins cant when they lie along some of these directions. The projected form leaves out the energy of that canting, which can exceed the whole anisotropy, and reverse its sign.", "The finest k-mesh has 2,304 points. The directions' energies are summed on it by tetrahedra, which have no smearing but converge more slowly with the k-mesh. The density, the spin and orbital moments and the elements' shares have a Gaussian smearing of 0.1 eV. The PAW data and the cutoff, of 528 eV, are the defaults of the DFT code.", "The remaining notes are on the crystal's structure and ground state.", "The magnetic order is undecided, since the lowest states are too close to rank with confidence."]}, "run_times": {"this_property": ["r²SCAN single point (12 atoms, 288 k-points, spin-polarised): 40 s on 4 vCPUs (Intel Xeon).", "NumPy and SciPy, dipolar sum over the spin density: 7 s on 4 vCPUs (Intel Xeon).", "r²SCAN single point with force-theorem magnetic anisotropy, continued from the converged state (12 atoms, 288 k-points, 2,304-point k-mesh for the non-self-consistent bands, spin-polarised): 7.5 min on 4 vCPUs (Intel Xeon).", "Together these used 33 vCPU-minutes."]}}